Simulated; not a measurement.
{"formula": "BaTm2ZnO5", "space_group": "Pnma", "property": "the electronic and static permittivities, Born charges and optical vibrations at Γ", "method": {"name": "the dielectric response, starting from the crystal as relaxed in RPBE", "program": "our DFT code", "run_in": "RPBE", "as_run": ["Our DFT code calculated the response to a field and the vibrations at Γ by perturbation theory in RPBE, for the relaxed crystal."], "by_quantity": ["birefringence: RPBE, of the electrons alone, at long wavelengths; in size", "refractive index: RPBE, of the electrons alone, at long wavelengths"], "in_general": "Perturbation theory gives the electronic permittivity and, except in most magnets, the Born charges. Where it can't take the ground state's functional, another stands in. Harmonic vibrations give the ions' part. Against measurements, r²SCAN's electronic permittivity was typically 5% off (HSE06's 2%), at worst 31% high or 66% low, and the top frequency 3%. Across 120 crystals, r²SCAN's static permittivity was typically 4% off below 20, and 21% above. Our DFT code gives the electrons' response and force constants. A repeat uses VASP. Our own scripts take slopes where runs give only forces or Berry phases, impose symmetry and sum rules, find the modes, and apply Gonze and Lee's formulas.", "caveats": ["Our PAW files hold the 4f electrons of Tm in the core, as those of a trivalent ion, so its 4f moments and levels are left out unless a method treats that shell by name."]}, "notes": ["Our DFT code calculated the response to a field and the vibrations at Γ by perturbation theory in RPBE, for the relaxed crystal."], "structure": {"cell": {"a": 12.391, "b": 5.742, "c": 7.139}, "sites": [["Ba", "4c", 0.1027, 0.25, 0.0777], ["Tm", "4c", 0.2082, 0.25, 0.6177], ["Tm", "4c", 0.4257, 0.25, 0.8998], ["Zn", "4c", 0.3506, 0.25, 0.3082], ["O", "4c", 0.3993, 0.25, 0.5774], ["O", "8d", 0.0668, 0.4995, 0.6597], ["O", "8d", 0.2244, 0.5009, 0.3594]], "relaxed_in": "RPBE", "starting_structure": "a measured one from the Crystallography Open Database"}, "values": {"electronic_permittivity": 4.45, "static_permittivity": 24.9, "refractive_index": 2.11, "birefringence": 0.019, "lowest_optical_vibration_at_Γ_in_cm⁻¹": 44, "highest_vibration_at_Γ_without_the_longitudinal_shift_in_cm⁻¹": 568, "highest_vibration_at_Γ_with_the_longitudinal_shift_in_cm⁻¹": 568}, "notes_on_the_results": {"notes": ["Electronic permittivity ε∞, with the ions held: 4.48 along a, 4.47 along b and 4.40 along c, with a mean of 4.45. Well below the gap and above the vibrations, the mean gives a refractive index of 2.110, and the birefringence is 0.019.", "Born charges in e, as means over directions, with their range over an element's sites: Ba +2.81, Tm +3.64 to +3.81, Zn +2.08, O −2.50 to −2.43.", "Static permittivity, with the ions free and the cell held: 22.9 along a, 27.8 along b and 24.0 along c, with a mean of 24.9. Of the 20.4 that the ions add to the mean, 2.45 comes from the vibration at 244 cm⁻¹ (kinetic energy 74% O, 13% Tm and 12% Zn), 2.00 from that at 186 cm⁻¹ (66% O and 33% Zn) and 1.65 from that at 86 cm⁻¹ (50% Ba, 29% O and 19% Tm). The lowest vibration that adds 0.1 or more is at 61 cm⁻¹ (65% Ba and 30% Tm), and adds 0.29. The polar vibrations' mean frequency, weighted by what each adds and taken over inverse squares, is 138 cm⁻¹.", "Optical vibrations at Γ, without the longitudinal shift, run from 44 to 568 cm⁻¹, and number 105. The lowest one's kinetic energy is 54% Tm, 21% O and 18% Ba, and the highest one's 99% O. With the field that a long polar wave brings, the polar vibrations reach 566 cm⁻¹ at most, so the highest frequency is still the 568 of one that isn't polar."]}, "run_times": {"this_calculation": ["Our DFT code, RPBE DFPT Γ-point phonons, permittivity and Born charges with their ground state (36 atoms, 16 k-points, 72-point k-mesh for the field's response in a reduced basis): 24 min on 16 vCPUs (Intel Xeon)."]}}